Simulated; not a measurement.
{"formula": "Li2Hg2TeO6", "space_group": "C2/m", "property": "spin–orbit splittings at the band edges", "method": {"name": "r²SCAN with spin–orbit coupling", "program": "dft", "known_error": "In our tests on 11 semiconductors with no atom heavier than tellurium, r²SCAN's split-off energies were typically 5% under the measured ones (in Carrier and Wei, arXiv:cond-mat/0403409), while its gaps are usually too narrow, and its spin splittings have had only one test against measurement (Sakano et al., arXiv:1205.3005)."}, "notes": ["The bands, and so the gap, were made self-consistent with spin–orbit coupling, with no atom moved.", "The crystal has an inversion, which with time reversal keeps every level twofold, so no band's spins are split.", "Coordinates of k are in the reciprocal axes of the conventional cell.", "The remaining notes are on the crystal's structure and ground state.", "The gap in r²SCAN is typically 20 to 30% too narrow, by our tests."], "values": {"r²SCAN_gap_without_the_coupling_eV": 2.29, "r²SCAN_gap_with_the_coupling_eV": 2.31, "valence_top_at": "zone-boundary point k = (0.5, 0.5, 0)", "conduction_bottom_at": "Γ", "valence_spin_splitting_meV": 0, "valence_spin_splitting_coefficient_α_eV_Å": 0, "conduction_spin_splitting_meV": 0, "conduction_spin_splitting_coefficient_α_eV_Å": 0}, "structure": {"cell": {"a": 5.463, "b": 9.211, "c": 5.817, "beta": 94.27}, "sites": [["Li", "4g", 0, 0.3456, 0], ["Hg", "4h", 0, 0.1661, 0.5], ["Te", "2a", 0, 0, 0], ["O", "4i", 0.2796, 0, 0.8325], ["O", "8j", 0.154, 0.1576, 0.1937]], "relaxed_in": "r²SCAN", "starting_structure": "a calculated one from the Alexandria database"}, "ground_state": {"method": "r²SCAN", "program": "dft", "energy_above_hull_meV_per_atom": 37, "magnetic_order": "none"}, "notes_on_the_results": {"notes": ["Without the coupling, neither edge is a threefold level that lies clear of the other bands, so no split-off energy is given."]}, "run_times": {"this_property": ["r²SCAN+SOC single point with band energies (11 atoms, 60 k-points, with a search for the band edges over many further k-points): 13 s on 16 vCPUs (Intel Xeon)."]}}